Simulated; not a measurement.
{"formula": "Mg5Ag2Ga2", "space_group": "C2/m", "property": "electric field gradients and quadrupole couplings", "method": {"name": "r²SCAN", "program": "dft", "known_error": "In our tests on 74 crystals, 83 quadrupole couplings of various elements lay typically 10% from the measured ones, and within 25% four times in five, though small ones can be far off."}, "notes": ["The gradients are for atoms at rest. Vzz is the tensor's principal value of largest size. A coupling is the size of eQVzz/h, for the isotope's tabulated quadrupole moment Q (Stone, IAEA, INDC(NDS)-0833, 2021). A site's number counts its element's sites in the structure's order."], "caution": "Some of these results are doubtful; see the notes after them.", "structure": {"cell": {"a": 9.626, "b": 4.199, "c": 8.651, "beta": 96.29}, "sites": [["Mg", "2a", 0, 0, 0], ["Mg", "4i", 0.0714, 0, 0.6631], ["Mg", "4i", 0.3711, 0, 0.7912], ["Ag", "4i", 0.3222, 0, 0.1178], ["Ga", "4i", 0.227, 0, 0.4104]], "relaxed_in": "r²SCAN", "starting_structure": "a calculated one from the Alexandria database"}, "values": {"sites": {"Mg1": {"Vzz_1e21_V_per_m2": 0.91, "asymmetry": 0.29, "isotope": "25Mg", "quadrupole_coupling_size_MHz": 4.36, "highest_NQR_line_MHz": 1.29}, "Mg2": {"Vzz_1e21_V_per_m2": 0.76, "asymmetry": 0.38, "isotope": "25Mg", "quadrupole_coupling_size_MHz": 3.68, "highest_NQR_line_MHz": 1.07}, "Mg3": {"Vzz_1e21_V_per_m2": 0.51, "asymmetry": 0.71, "isotope": "25Mg", "quadrupole_coupling_size_MHz": 2.45, "highest_NQR_line_MHz": 0.68}, "Ag": {"Vzz_1e21_V_per_m2": 2.52, "asymmetry": 0.49}, "Ga": {"Vzz_1e21_V_per_m2": 4.02, "asymmetry": 0.24, "Vzz_axis": "at 63° to its shortest bond (to Ga)", "isotope": "69Ga", "quadrupole_coupling_size_MHz": 16.6, "highest_NQR_line_MHz": 8.39}}}, "ground_state": {"method": "r²SCAN", "program": "dft", "energy_above_hull_meV_per_atom": 75, "magnetic_order": "none"}, "notes_on_the_results": {"notes": ["By Löwdin's projections, Ga's p orbital along the axis of Vzz holds 1.04 electrons, and the two across it 1.07 each on average. These counts move charge from anions to cations, so they compare only between sites with like neighbours, and to about 0.03 electron. In our tests an imbalance of under 0.2 electron followed the gradient poorly.", "At Mg1, Mg2, Mg3 and Ag, a coarser mesh of k-points may change the gradient by up to a quarter, or by 0.04 × 10²¹ V/m² where it is small."]}, "run_times": {"this_property": ["r²SCAN single point with electric field gradients, 2 runs (9 atoms): 20 s (1,176 k-points) and 34 s (2,430 k-points) on 16 vCPUs (Intel Xeon).", "r²SCAN single point (9 atoms, 576 k-points): 9 s on 16 vCPUs (AMD EPYC).", "Together these used 17 vCPU-minutes."]}}